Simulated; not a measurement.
{"formula": "LaCu2PuO2Se2", "space_group": "P4mm", "property": "relaxed structure and formation energy", "method": {"name": "r²SCAN", "program": "dft", "known_error": "On compounds of Pa to Cm in our tests, with or without rVV10, it missed over 50 measured formation enthalpies by 0.07 to 0.08 eV per atom and 147 volumes by 2.2% on average."}, "notes": ["A learned potential took the relaxation's first steps, and DFT finished it. No distortion of lower symmetry was looked for, except any that an order of spins or orbitals brings, so the crystal may be unstable against one.", "In our tests the cohesive energies of 22 transition metals missed by 0.4 eV per atom on average, and a compound carries its elements' errors in proportion.", "In our tests the cohesive energies of Th to Cm missed by up to 1 eV per atom.", "The density takes Pu's mass number as 244.", "A label such as Se1 counts that element's sites, in the structure's order.", "A partly filled 5f shell has several states in r²SCAN, and a calculation can end in one that is up to 0.1 eV per atom above the lowest, with another gap and another ranking of the magnetic orders.", "The moments on plutonium are the spins alone, without the orbital moment, which opposes the spin and is usually as large or larger. The real moments on plutonium, and their order, may be quite different, or they may vanish. With five 5f electrons plutonium's real moment is about 1 μB at most, and with six it is zero, so a larger spin here doesn't mean a larger real moment.", "Plutonium has no stable isotope, so this crystal is radioactive.", "r²SCAN can choose the wrong magnetic order, or give one to a crystal that really has none."], "caution": "Some of these results are doubtful; see the notes after them.", "structure": {"cell": {"a": 4.004, "c": 8.806}, "sites": [["La", "1a", 0, 0, 0], ["Cu", "2c", 0.5, 0, 0.3639], ["Pu", "1b", 0.5, 0.5, 0.719], ["O", "2c", 0.5, 0, 0.8546], ["Se", "1a", 0, 0, 0.532], ["Se", "1b", 0.5, 0.5, 0.1911]], "relaxed_in": "r²SCAN", "before_relaxation": {"source": "a calculated one from the Open Quantum Materials Database", "space_group": "P4mm", "cell": {"a": 4.033, "c": 8.771}, "sites": [["La", "1a", 0, 0, 0], ["Cu", "2c", 0.5, 0, 0.3602], ["Pu", "1b", 0.5, 0.5, 0.7193], ["O", "2c", 0.5, 0, 0.8558], ["Se", "1a", 0, 0, 0.5298], ["Se", "1b", 0.5, 0.5, 0.1869]]}}, "values": {"formation_energy_eV_per_atom": -2.098, "cohesive_energy_eV_per_atom": 5.31, "band_gap_eV": 0.31, "gap_is_direct": false, "least_direct_gap_eV": 0.36, "density_g_per_cm3": 8.23, "volume_Å3_per_atom": 17.65, "magnetic_order": "ferromagnetic", "kind_of_order_is_decided_in_this_method": false, "net_moment_μB_per_formula_unit": 5.0, "dimensions_of_bonding": 3, "is_polar": true, "nearest_neighbours_Å": {"Pu–O": 2.33, "La–O": 2.38, "Cu–Se": 2.49}, "neighbours": {"La": "4 O at 2.38 Å and 4 Se at 3.29 Å [LaO₄Se₄ square antiprism; 1 more Se at 4.12 Å]", "Cu": "4 Se (2 at 2.49 and 2 at 2.51 Å) and 4 Cu at 2.83 Å [CuSe₄ tetrahedron]", "Pu": "4 O at 2.33 Å and 4 Se at 3.28 Å", "O": "2 Pu at 2.33 Å and 2 La at 2.38 Å", "Se1": "4 Cu at 2.49 Å and 4 Pu at 3.28 Å", "Se2": "4 Cu at 2.51 Å and 4 La at 3.29 Å"}, "shortest_distances_of_other_pairs_Å": {"Cu–Pu": 3.71, "La–Pu": 3.76, "La–Cu": 3.78}}, "notes_on_the_results": {"notes": ["Through its 4 O and 4 Se, La shares faces with 4 La, edges with 4 Cu and 4 Pu, and corners with 4 La and 8 Cu. Through its 4 Se, Cu shares edges with 2 La, 4 Cu and 2 Pu, and corners with 4 La, 4 Cu (Cu–Se–Cu 105 to 107°) and 4 Pu. Through its 4 O and 4 Se, Pu shares faces with 4 Pu, edges with 4 La and 4 Cu, and corners with 8 Cu and 4 Pu.", "The formation energy is relative to double hcp La, fcc Cu, distorted δ-Pu (not its usual form, antiferromagnetic in r²SCAN, unlike the real metal), O₂ molecules and trigonal Se.", "No energy above the hull was calculated in this method.", "The magnetic order is undecided, since the lowest states are too close to rank with confidence.", "An order of the f orbitals strains the crystal by up to 0.4% and shifts atoms by up to 0.06 Å, which is averaged out in the structure that is given. Before that averaging, Pu has 4 O (1 at 2.28, 2 at 2.33 and 1 at 2.39 Å).", "The band gap is indirect, from a point near k = (0.13, 0.1, 0.5) to Γ. Both edges of the gap belong to the majority spin. The least direct gap within one spin lies at a point near k = (0.09, 0.01, 0.07). r²SCAN puts the filled 5f levels of plutonium too high and the empty ones too low, so the real gap may be much wider than r²SCAN's. Here k is in the reciprocal axes of the conventional cell.", "The f electrons can settle in several states here, and a plain start needn't reach the lowest. So after a first relaxation and search of the magnetic orders, the DFT code searched for it, on coarse settings and with no symmetry imposed. The r²SCAN structure and order were then found again, starting from that search's orbitals, which may have less symmetry than the structure that is given. A lower state may still exist, as in a larger cell. Each search of the orbitals was also tried with a negligible U, of 10⁻⁶ eV, which can change where it ends. The crystal isn't compared with competing phases, since their orbitals weren't searched in that way. The ground state wasn't run with spin–orbit coupling, since such a run can't be started from chosen orbitals here."]}, "run_times": {"relaxation_and_ground_state": ["The learned potential PET-OMat, first guess at the structure, which DFT may not use (8 atoms): 6 s on 4 vCPUs (AMD EPYC).", "r²SCAN single point, 21 runs (spin-polarised): from 56 s (8 atoms, 64 k-points) to 83 min (32 atoms, 48 k-points) on 4 vCPUs (Intel Xeon), summing to 3.3 h.", "r²SCAN single point, 5 runs (spin-polarised): from 41 s (16 atoms, 128 k-points, light settings) to 4.5 min (32 atoms, 144 k-points) on 16 vCPUs (Intel Xeon), summing to 11 min.", "r²SCAN single point, 3 runs (8 atoms, spin-polarised): from 1.7 min (64 k-points) to 9.5 min (320 k-points) on 8 vCPUs (Intel Xeon), summing to 15 min.", "r²SCAN relaxation, 3 runs (spin-polarised): from 1.7 min (8 atoms, 294 k-points, 7 steps) to 36 min (32 atoms, 80 k-points, 2 steps) on 16 vCPUs (Intel Xeon), summing to 52 min.", "r²SCAN relaxation (8 atoms, 128 k-points, spin-polarised, 22 steps): 17 min on 8 vCPUs (Intel Xeon).", "r²SCAN relaxation, 2 runs (8 atoms, spin-polarised): 50 min (320 k-points, 6 steps) and 83 min (288 k-points, 8 steps) on 4 vCPUs (Intel Xeon).", "r²SCAN search for the lowest filling of the orbitals, 2 runs (8 atoms, 16 k-points, spin-polarised, light settings): 28 s to 2.9 min each on 8 vCPUs (Intel Xeon).", "r²SCAN search for the lowest filling of the orbitals, 4 runs (spin-polarised, light settings): from 21 s (8 atoms, 16 k-points) to 13 min (32 atoms, 12 k-points) on 4 vCPUs (Intel Xeon), summing to 25 min.", "r²SCAN single point with band energies, 3 runs (8 atoms, 320 k-points, spin-polarised): from 15 min (bands at 30 k-points) to 20 min (bands at 413 k-points) on 4 vCPUs (Intel Xeon), summing to 52 min.", "Together these used 49 vCPU-hours."]}}